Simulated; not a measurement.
{"subject": "a clean grain boundary", "material": "Ga2O3 (β phase)", "boundary": "(112) twin boundary", "method": "Plane-wave PAW DFT in our DFT code, at 0 K, without vibrations or spin–orbit coupling. The cell is a periodic bicrystal of 160 atoms, with two equivalent boundaries about 16 Å apart. r²SCAN relaxed its atoms (to 0.01 eV/Å, from a shaken start in place of the program's test for saddles) and its third vector, with the other two held at r²SCAN's bulk lattice. The boundary's energy is the bicrystal's excess over the perfect crystal, on the same k-points in the plane. The work of separation is the energy to part one boundary into two faces in the same repeat, so it has no plastic work and no larger reconstruction. The faces are as the cut leaves them, and may keep part of the boundary. r²SCAN relaxed the faces on a coarser mesh, and their energy is on the bicrystal's. The values in HSE06 and PBEsol are single points on r²SCAN's structures, scaled evenly to each method's own bulk volume. The bicrystal's mesh has 8 k-points (6 in HSE06), a Gaussian smearing of 0.01 eV is extrapolated to none, and the smooth cutoff's middle is 540 eV in r²SCAN, 510 eV in HSE06 and 510 eV in PBEsol. The search for lower electronic states was on for these energies.", "search": "Potentials only proposed the structures. 2,424 trials, many with annealing, varied the grains' slide and the boundary's number of atoms, in one coincidence cell alone, at the crystal's own composition. Most ran on the learned potential NEP89, and the learned potential PET-MAD ranked the best. The first two searches, which were independent, ended on the same energy. r²SCAN relaxed 4 candidates, and this is the lowest that ended soundly, or the simplest within 0.003 J/m² plus 0.7% of it. The cut is the weakest that the potential found among 48 flat and wavy ones.", "lab_check": "Too few measurements could be compared to pass or fail our energies of oxides' boundaries. The mean error of r²SCAN was 0.83 J/m² for 2 loosely measured polycrystals, MgO and Al₂O₃ (45% of their size). Two or three ordered boundaries stood for each.", "our_tests": "These are of samples from all our crystals. Of 62 boundaries searched again, about three times as long and from other seeds, 4 fell by 3 to 5% in energy and no other by over 1%. In 30, grains 1.7 times as thick changed the energy by 1.3% on average (at most 6.5%), and the excess volume by 0.03 Å (10% of its mean). Relaxing 13 again, with no symmetry and the program's own tolerances and test for saddles, left 12 within 0.5%, while one grain of the other transformed. On six, VASP's r²SCAN was within 3% of our DFT code's in the work of separation, and in the energy within 4%, or 0.003 J/m² for a twin of 0.02.", "doubts": ["Its work of separation is an upper bound, as a larger repeat or a further search may find a weaker cut."], "geometry": {"relation": "The upper grain is the lower one turned by 180° about the boundary's normal.", "disorientation_deg": 99, "lower_grain's_directions": {"x": "[02-1]"}, "r²SCAN_lattice_constants_A": [12.257, 3.04, 5.809], "r²SCAN_beta_deg": 103.8, "space_group": "C2/m", "in_series": ["twins by 180° about the boundary's normal"]}, "boundary_energy_J_m2": {"r²SCAN": 1.404, "HSE06": 1.337, "PBEsol": 1.293}, "work_of_separation_J_m2": {"r²SCAN": 1.7, "HSE06": 1.44, "PBEsol": 1.54}, "agreement": "The methods agree on the sign of the boundary's energy, and span 8% of r²SCAN's value. The methods agree on the sign of the work of separation, and span 15% of r²SCAN's value.", "r²SCAN_plain_faces": {"about": "r²SCAN relaxed the perfect crystal's slab, 14 Å thick or more and in its smallest repeat, at the flat cut on this plane that the potential found weakest. Where the grains' planes differ, it's the mean of their two slabs. Those faces may be polar, and then lie far above the reconstructed ones that a real crystal would have. The work to those faces is the work of that cleaving less the boundary's energy.", "work_of_cleaving_the_perfect_crystal_J_m2": 3.44, "work_of_separation_to_those_faces_J_m2": 2.04}, "r²SCAN_form": {"about": "A bond joins unlike atoms within 2.6 Å, so any between like atoms go uncounted. An atom is disturbed if its nearest shells, of twelve or more atoms, lie, as a root mean square, over a tenth of the shortest bond from their places in either grain. A hole's radius is the distance from its middle to the nearest nucleus. Counts are for one boundary.", "excess_volume_A3_per_A2": 0.45, "repeat_in_coincidence_cells": 1, "repeat's_area_A2": 53.1, "the_boundary's_plane_is": "no mirror or glide plane", "disturbed_atoms_per_nm2": 56.5, "net_bonds_missing_per_nm2": 5.7, "bonds_cut_in_separation_per_nm2": 13.2, "shortest_distances_A": {"bicrystal": {"Ga–Ga": 2.92, "Ga–O": 1.8, "O–O": 2.45}, "bulk": {"Ga–Ga": 3.04, "Ga–O": 1.83, "O–O": 2.62}}, "roomiest_hole's_radius_A": {"bicrystal": 2.3, "bulk": 1.92}}, "r²SCAN_sites": {"about": "The 12 most disturbed of the boundary's unlike sites, and then the bulk's. The bulk's charges and moments are each element's mean.", "columns": ["element", "height_over_the_boundary_A", "in_each_repeat", "bonds", "shortest_bond_A", "mean_bond_A", "voronoi_volume_A3", "bader_charge_e"], "rows": [["O", 0.79, 1, 3, 1.86, 1.95, 12.6, -1.3], ["O", -0.36, 1, 3, 1.81, 1.9, 11.4, -1.33], ["O", 0.39, 1, 4, 1.87, 2.0, 10.5, -1.33], ["Ga", -0.14, 1, 5, 1.92, 1.96, 10.0, 2.0], ["O", -1.6, 1, 3, 1.86, 1.93, 14.1, -1.3], ["O", -0.9, 1, 3, 1.84, 1.88, 12.6, -1.3], ["O", 0.66, 1, 2, 1.8, 1.81, 15.5, -1.32], ["O", -0.71, 1, 3, 1.88, 1.93, 13.2, -1.31], ["Ga", -1.64, 1, 4, 1.81, 1.84, 9.7, 1.95], ["Ga", -1.62, 1, 6, 1.94, 2.03, 8.7, 2.0], ["Ga", 1.09, 1, 5, 1.83, 1.91, 8.6, 1.99], ["Ga", -0.21, 1, 5, 1.86, 2.02, 10.2, 1.96], ["Ga", "bulk", null, 4, 1.83, 1.84, 9.9, 1.99], ["Ga", "bulk", null, 6, 1.94, 2.0, 8.1, 1.99], ["O", "bulk", null, 3, 1.83, 1.91, 12.2, -1.33], ["O", "bulk", null, 4, 1.87, 2.01, 10.8, -1.33], ["O", "bulk", null, 3, 1.84, 1.87, 11.5, -1.33]]}, "band_edges_eV": {"about": "The bicrystal's levels are of its sampled k-points alone, which can miss their extremes by tenths of an eV, and a level within about 0.05 eV of an edge can't be told from it. The grains' edges are the perfect crystal's, aligned by the potentials at the atoms in their middles, and where the grains differ, the edge nearer to midgap is taken, and their offset alone narrows the cell's gap. A level beyond its edge, or a gap wider than the crystal's, comes from that sampling or the thin grains, and means only that no level was found in the gap there.", "r²SCAN": {"gap": 2.54, "the_perfect_crystal's_gap": 3.03, "highest_filled_level_over_the_valence_edge": 0.3, "lowest_empty_level_over_the_conduction_edge": -0.15, "upper_grain's_edges_over_the_lower's": 0.03}, "HSE06": {"gap": 3.67, "the_perfect_crystal's_gap": 4.19, "highest_filled_level_over_the_valence_edge": 0.33, "lowest_empty_level_over_the_conduction_edge": -0.15, "upper_grain's_edges_over_the_lower's": 0.04}, "PBEsol": {"gap": 1.83, "the_perfect_crystal's_gap": 2.23, "highest_filled_level_over_the_valence_edge": 0.25, "lowest_empty_level_over_the_conduction_edge": -0.11, "upper_grain's_edges_over_the_lower's": 0.04}}, "r²SCAN_other_forms": [{"repeat_in_coincidence_cells": 1, "boundary_energy_J_m2": 1.43, "excess_volume_A3_per_A2": 0.82}, {"repeat_in_coincidence_cells": 1, "boundary_energy_J_m2": 1.483, "excess_volume_A3_per_A2": 0.47}], "r²SCAN_structure": {"about": "The relaxed bicrystal, in Cartesian Å. One boundary lies at z = 16.29, and the other at about -1.", "cell": [[8.409, 0.0, 0.0], [0.089, 6.313, 0.0], [2.045, -0.737, 32.582]], "atoms": ["O 8.32 4.68 0.23", "Ga 1.92 4.87 0.25", "Ga 2.70 1.63 0.27", "O 3.89 4.80 0.49", "O 6.23 2.71 0.55", "Ga 7.14 6.01 0.73", "O 1.71 3.03 0.97", "Ga 8.08 2.97 1.05", "O 8.18 1.05 1.40", "O 3.91 1.11 1.56", "Ga 5.07 2.45 2.03", "Ga 4.17 5.58 2.15", "O 2.02 5.41 2.18", "O 6.10 5.59 2.23", "Ga 0.80 0.43 2.82", "O 8.36 3.56 2.83", "O 3.99 3.71 2.93", "Ga 1.90 3.57 2.98", "O 6.12 1.83 3.43", "O 1.96 1.70 3.48", "Ga 6.23 -0.03 4.03", "O 4.26 6.09 4.10", "Ga 7.22 3.10 4.18", "O 8.14 -0.01 4.24", "O 2.18 4.26 4.76", "Ga 3.05 1.09 4.83", "O 6.16 4.45 4.89", "Ga 4.11 4.24 4.91", "O 4.19 2.38 5.46", "O 8.31 2.51 5.53", "Ga 8.42 0.65 6.05", "O 6.35 0.49 6.07", "Ga 1.05 3.82 6.13", "O 1.95 0.65 6.23", "O 4.36 4.97 6.70", "Ga 5.25 1.78 6.83", "O 8.36 5.14 6.86", "Ga 6.29 4.97 6.89", "O 6.37 3.11 7.44", "O 2.12 3.20 7.48", "Ga 2.21 1.34 8.03", "O 8.55 1.17 8.06", "Ga 3.25 4.53 8.09", "O 4.14 1.35 8.22", "O 6.55 5.66 8.69", "Ga 7.45 2.50 8.79", "O 2.14 5.83 8.85", "Ga 8.48 5.66 8.87", "O 8.59 3.81 9.40", "O 4.30 3.93 9.46", "Ga 4.38 2.07 10.01", "O 2.34 1.87 10.03", "Ga 5.45 5.23 10.10", "O 6.32 2.06 10.17", "O 8.68 0.01 10.68", "Ga 1.28 3.21 10.75", "O 4.23 0.22 10.83", "Ga 2.18 0.03 10.89", "O 6.53 4.61 11.44", "O 2.37 4.48 11.49", "Ga 6.60 2.74 11.94", "O 4.50 2.60 11.99", "O 8.54 2.75 12.09", "Ga 7.70 5.89 12.10", "O 2.39 0.73 12.69", "O 6.47 0.90 12.74", "Ga 4.33 0.73 12.77", "Ga 3.43 3.86 12.89", "O 4.59 5.21 13.36", "O 8.73 5.26 13.52", "Ga 8.82 3.34 13.87", "O 6.78 3.28 13.96", "Ga 1.36 0.30 14.19", "O 2.27 3.61 14.37", "O 4.61 1.52 14.44", "Ga 5.79 4.69 14.65", "Ga 6.58 1.45 14.67", "O 8.58 1.64 14.69", "O 6.79 -0.34 15.39", "O 2.57 -0.08 15.58", "O 4.69 4.03 15.93", "Ga 3.75 1.33 16.08", "Ga 2.79 4.33 16.15", "O 5.59 1.49 16.68", "O 7.55 3.33 16.95", "O 2.94 2.66 17.08", "Ga 6.60 0.01 17.21", "Ga 5.77 3.29 17.38", "O 1.50 4.87 17.55", "O 5.59 5.11 18.01", "Ga 8.76 3.57 18.26", "O 3.22 0.53 18.44", "O 7.83 0.32 18.49", "Ga 1.34 0.21 18.52", "O 5.26 2.54 19.05", "Ga 3.31 2.40 19.11", "O 1.30 2.19 19.16", "Ga 4.41 5.62 19.27", "O 3.24 4.26 19.73", "O 7.68 4.13 19.75", "Ga 7.42 -0.35 20.34", "Ga 6.50 2.87 20.39", "O 9.49 -0.18 20.42", "O 5.49 -0.29 20.61", "O 3.13 1.72 20.98", "O 7.55 1.50 21.13", "Ga 9.61 1.70 21.18", "Ga 2.25 4.81 21.18", "O 5.42 3.44 21.78", "O 9.51 3.53 21.79", "Ga 4.27 2.13 22.35", "Ga 5.33 5.28 22.37", "O 7.38 5.47 22.37", "O 3.38 5.28 22.54", "O 9.35 0.98 22.97", "O 5.36 0.82 23.16", "Ga 8.46 4.16 23.16", "Ga 7.42 1.00 23.17", "O 3.22 2.73 23.75", "O 7.33 2.84 23.76", "Ga 3.12 4.58 24.34", "Ga 2.08 1.42 24.34", "O 5.18 4.76 24.35", "O 9.60 4.59 24.53", "O 7.16 0.29 24.97", "O 3.16 0.11 25.13", "Ga 5.22 0.30 25.13", "Ga 6.27 3.45 25.15", "O 9.44 2.05 25.71", "O 5.12 2.14 25.73", "Ga 8.29 0.77 26.32", "Ga 9.34 3.87 26.32", "O 2.99 4.07 26.38", "O 7.42 3.86 26.52", "O 4.96 -0.45 26.89", "O 9.37 -0.56 27.08", "Ga 4.05 2.71 27.12", "Ga 3.03 -0.39 27.16", "O 2.86 1.44 27.75", "O 7.30 1.31 27.77", "Ga 6.13 -0.04 28.23", "O 9.25 3.39 28.34", "Ga 7.24 3.18 28.39", "O 5.29 3.04 28.45", "Ga 9.21 5.37 28.98", "O 2.71 5.25 29.01", "O 7.32 5.04 29.06", "Ga 10.19 2.01 29.24", "O 4.95 0.46 29.50", "O 9.05 0.70 29.95", "Ga 4.77 2.28 30.12", "Ga 3.94 5.57 30.30", "O 7.60 2.92 30.42", "O 2.99 2.24 30.55", "O 4.95 4.09 30.82", "Ga 7.75 1.25 31.36", "Ga 6.79 4.25 31.42", "O 5.85 1.55 31.58", "O 7.89 -0.65 31.92", "O 3.66 -0.40 32.11"]}, "run_times": ["search for the boundary's low forms, on the learned potential NEP89 (in LAMMPS) and the learned potential PET-MAD, 2 runs: 1,719 to 1,834 s each on 16 vCPUs (AMD EPYC, Intel Xeon).", "r²SCAN relaxation of the bulk, in our DFT code (10 atoms): 30 s on 16 vCPUs (AMD EPYC).", "r²SCAN relaxation of one form of the boundary, with single points of it and of the perfect crystal, in our DFT code, 4 runs (150 to 160 atoms): 167 to 283 s each on 16 vCPUs (Intel Xeon).", "r²SCAN single points of the bicrystal and the perfect crystal, in our DFT code (160 atoms): 389 s on 16 vCPUs (Intel Xeon).", "search for the weakest cut, on the learned potential PET-MAD (160 atoms): 423 s on 16 vCPUs (AMD EPYC).", "r²SCAN relaxation and single point of the cleaved cell, in our DFT code (160 atoms): 484 s on 32 vCPUs (Intel Xeon).", "HSE06 relaxation of the bulk, in our DFT code (10 atoms): 154 s on 16 vCPUs (AMD EPYC).", "HSE06 single points of the bicrystal and the perfect crystal, in our DFT code (160 atoms): 68 s on one H100.", "HSE06 single point of the cleaved cell, in our DFT code (160 atoms): 68 s on one H100.", "PBEsol relaxation of the bulk, in our DFT code (10 atoms): 39 s on 16 vCPUs (AMD EPYC).", "PBEsol single points of the bicrystal and the perfect crystal, in our DFT code (160 atoms): 13 s on one H100.", "PBEsol single point of the cleaved cell, in our DFT code (160 atoms): 23 s on one H100.", "r²SCAN single points of the bicrystal and the perfect crystal, in our DFT code, 2 runs (150 atoms): 16 to 19 s each on one H100.", "search for the perfect crystal's weakest flat cut, on the learned potential PET-MAD (80 atoms): 133 s on 8 vCPUs (Intel Xeon).", "r²SCAN relaxation and single point of the cleaved cell, in our DFT code (80 atoms): 14 s on one H100."]}